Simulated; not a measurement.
{"formula": "AcZn2AlSi", "space_group": "Imm2", "property": "orbital make-up of the electronic states", "method": {"name": "r²SCAN, with Löwdin's projections of the states", "program": "our DFT code", "known_error": "In our tests on 61 crystals, our DFT code and VASP agreed within 0.05 eV on a centre and 1 point on a share nine times in ten, but another choice of orbitals often changes a share by 10 to 60% of itself, and typically moves a centre by 0.1 eV, or by 0.3 for an early metal's d and 0.7 for a metal's p."}, "notes": ["Our DFT code projects the states on free atoms' orbitals, made orthogonal by Löwdin's method, and our own script averages over energy, so counts and shares are approximate.", "A shell's centre is the mean energy of the middle 80% of its filled states, over all its element's atoms, and its marks are the means around their 10% and 90% points. Its count includes its share of the bonds, so a formally empty shell has one too.", "In our tests against measurement (in arXiv:1505.05245 and arXiv:2007.11150), r²SCAN put the d states of Zn and Cd 1.6 to 3.2 eV too high.", "Energies are from the Fermi level, and states are counted down to −12 eV, or −17 for Ac 6d, Zn 3d, Al 3p and Si 3p. A shell may have gaps between its marks, so its centre is a mean and needn't be a level. Weight in a distant band can pull a mark far out, and the centre too.", "Densities of states are of both spins, and are converged to about 5%, except beside narrow peaks and in dips. Those at the Fermi level are averaged over about 0.1 eV, so beside a steep edge they take in its tail.", "The rest of the states lies in shells that aren't named, such as most elements' outer s, or in no orbital, as between the atoms. Most metals' empty p shells aren't projected on, so their neighbours' counts and shares take in part of that weight.", "The d shell of Ac is wide enough to take in part of the neighbours' states, so its weight in the filled states and at the Fermi level can be too high.", "The f shell of Ac is empty in the free atom, so its count is mixed in from other states, and its weight in the filled states and at the Fermi level depends much on the projection.", "The values leave out spin–orbit coupling."], "structure": {"cell": {"a": 4.366, "b": 4.372, "c": 10.616}, "sites": [["Ac", "2a", 0, 0, 0], ["Zn", "2a", 0, 0, 0.376], ["Zn", "2b", 0, 0.5, 0.25], ["Al", "2b", 0, 0.5, 0.7482], ["Si", "2a", 0, 0, 0.6114]], "relaxed_in": "r²SCAN", "starting_structure": "a calculated one from the Alexandria database"}, "values": {"filled_shells": {"Ac 6d": {"electrons_per_atom": 2.7, "centre_eV": -3.07, "lower_mark_eV": -8.0, "upper_mark_eV": -0.7}, "Ac 5f": {"electrons_per_atom": 0.5, "centre_eV": -3.22, "lower_mark_eV": -7.7, "upper_mark_eV": -0.5}, "Zn 3d": {"electrons_per_atom": 9.9, "centre_eV": -7.8, "lower_mark_eV": -8.1, "upper_mark_eV": -7.4}, "Al 3p": {"electrons_per_atom": 2.5, "centre_eV": -3.8, "lower_mark_eV": -9.6, "upper_mark_eV": -1.0}, "Si 3p": {"electrons_per_atom": 3.2, "centre_eV": -3.41, "lower_mark_eV": -7.3, "upper_mark_eV": -1.2}}, "states_at_the_fermi_level_per_eV_per_atom": 0.24, "mean_states_per_eV_per_atom_in_ranges_from_the_fermi_level": {"−1.5 to 0 eV": 0.33, "−0.3 to 0 eV": 0.23, "0 to 0.3 eV": 0.24, "0 to 1.5 eV": 0.39}, "shares_at_the_fermi_level_percent": {"Ac 6d": 28, "Si 3p": 18, "Al 3p": 14, "Ac 5f": 10, "Zn 3d": 1, "the rest": 28}, "states_at_the_fermi_level_per_eV_per_atom_of_its_element": {"Ac 6d": 0.33, "Ac 5f": 0.12, "Zn 3d": 0.008, "Al 3p": 0.17, "Si 3p": 0.22}}, "ground_state": {"method": "r²SCAN", "program": "our DFT code", "energy_above_hull_meV_per_atom": 4, "magnetic_order": "none"}, "notes_on_the_results": {"notes": ["Within 1.5 eV of the Fermi level the density of states, per eV and atom and averaged over about 0.1 eV, is highest (0.48) at +1.25 eV. Within 1.5 eV of the Fermi level it is lowest (0.22) at +0.05 eV."]}, "run_times": {"this_property": ["Our DFT code, r²SCAN single point with density of states (5 atoms, 9×9×9 k-mesh, 16×16×16 k-mesh for the density of states): 14 s on 16 vCPUs (AMD EPYC)."]}}